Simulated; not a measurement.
{"formula": "CaCr2(PO4)2", "space_group": "P-1", "property": "relaxed structure and formation energy", "method": {"name": "r²SCAN+U (U = 1 eV on Cr)", "program": "dft", "known_error": "On oxides and halides with a U in our tests, it missed measured formation enthalpies by 0.03 eV per atom and volumes by 1% on average. Its competing phases and elements may have used any of our builds. Put on one zero, their energies agreed within 0.13 meV per atom in nine of ten, but about one magnetic run in fifty ended in another state."}, "notes": ["A learned potential took the relaxation's first steps, and DFT finished it. No distortion of lower symmetry was looked for, except any that an order of spins or orbitals brings, so the crystal may be unstable against one.", "The hull is built from a list of measured and predicted phases of these elements, in the same method. Most of those were relaxed by a learned potential and then loosely by DFT, which in a few left the potential's cell as it was.", "The energies of the metals with a U, and of O₂, F₂ and Cl₂, each have a shift that is fitted to measured formation enthalpies.", "A label such as Ca1 counts that element's sites, in the structure's order.", "The formation energy is relative to fcc Ca, Cr's fitted energy, black P (measured enthalpies usually start from red P or else from white P, which lies higher) and O₂'s fitted energy.", "Its gap is called direct or indirect in the zone of the magnetic cell, which is twice as large as the crystal's primitive cell and folds its bands.", "In our tests on oxides, the gap in r²SCAN with a U missed measured ones by 0.5 eV on average, and was about as often too wide as too narrow.", "r²SCAN+U can choose the wrong magnetic order, or give one to a crystal that really has none.", "With a U, an order of the d orbitals can distort a crystal far more than it really does."], "caution": "Some of these results are doubtful; see the notes after them.", "structure": {"cell": {"a": 5, "b": 9.129, "c": 14.685, "alpha": 90.59, "beta": 97.26, "gamma": 105.33}, "sites": [["Ca", "2i", 0.1692, 0.3379, 0.1369], ["Ca", "2i", 0.277, 0.8296, 0.6355], ["Cr", "1a", 0, 0, 0], ["Cr", "1g", 0, 0.5, 0.5], ["Cr", "2i", 0.3904, 0.2316, 0.5354], ["Cr", "2i", 0.3942, 0.7388, 0.0394], ["Cr", "2i", 0.4268, 0.7438, 0.2441], ["P", "2i", 0.1287, 0.9224, 0.3925], ["P", "2i", 0.2054, 0.4381, 0.8904], ["P", "2i", 0.3985, 0.4372, 0.3657], ["P", "2i", 0.4262, 0.9302, 0.8682], ["O", "2i", 0.0227, 0.5591, 0.1876], ["O", "2i", 0.0939, 0.3372, 0.9678], ["O", "2i", 0.1021, 0.3948, 0.3941], ["O", "2i", 0.1661, 0.8145, 0.4698], ["O", "2i", 0.187, 0.0814, 0.6238], ["O", "2i", 0.2388, 0.8819, 0.3062], ["O", "2i", 0.24, 0.8385, 0.7875], ["O", "2i", 0.2623, 0.8915, 0.9535], ["O", "2i", 0.2896, 0.0899, 0.4217], ["O", "2i", 0.2899, 0.1061, 0.1065], ["O", "2i", 0.3418, 0.6042, 0.9269], ["O", "2i", 0.4052, 0.6057, 0.552], ["O", "2i", 0.4141, 0.3475, 0.2811], ["O", "2i", 0.4539, 0.3845, 0.8584], ["O", "2i", 0.4824, 0.1031, 0.8564], ["O", "2i", 0.497, 0.6116, 0.3563]], "relaxed_in": "r²SCAN+U (U = 1 eV on Cr)", "before_relaxation": {"source": "a calculated one from the Materials Project", "space_group": "C2/c", "cell": {"a": 17.646, "b": 5.093, "c": 17.049, "beta": 118.99}, "sites": [["Ca", "8f", 0.1507, 0.1806, 0.1379], ["Cr", "4c", 0.25, 0.25, 0], ["Cr", "4e", 0, 0.1922, 0.25], ["Cr", "8f", 0.098, 0.2431, 0.4632], ["P", "8f", 0.0164, 0.2849, 0.6076], ["P", "8f", 0.2166, 0.2309, 0.367], ["O", "8f", 0.0207, 0.4136, 0.1318], ["O", "8f", 0.0454, 0.1034, 0.6887], ["O", "8f", 0.0773, 0.2289, 0.9684], ["O", "8f", 0.0836, 0.2416, 0.574], ["O", "8f", 0.1236, 0.249, 0.3565], ["O", "8f", 0.2202, 0.3275, 0.2846], ["O", "8f", 0.2231, 0.0843, 0.5516], ["O", "8f", 0.2485, 0.4466, 0.1054]]}}, "values": {"formation_energy_eV_per_atom": -2.603, "energy_above_hull_meV_per_atom": 41, "band_gap_eV": 2.04, "gap_is_direct": true, "least_direct_gap_eV": 2.04, "density_g_per_cm3": 3.46, "volume_Å3_per_atom": 12.32, "magnetic_order": "antiferromagnetic", "kind_of_order_is_decided_in_this_method": true, "net_moment_μB_per_formula_unit": 0.0, "dimensions_of_bonding": 3, "is_polar": false, "nearest_neighbours_Å": {"P–O": 1.5, "Cr–O": 2.0, "Ca–O": 2.27}, "neighbours": {"Ca1": "9 O at 2.30 to 2.79 Å", "Ca2": "7 O at 2.27 to 2.72 Å [2 more O at 3.10 to 3.13 Å]", "Cr1": "4 O (2 at 2.02 and 2 at 2.03 Å) [CrO₄ square]", "Cr2": "6 O (2 at 2.01, 2 at 2.04 and 2 at 2.83 Å) [CrO₄ square, angles 85 to 95°]", "Cr3 and Cr4": "6 O (4 at 2.00 to 2.11, 1 at 2.34 to 2.37 and 1 at 2.69 to 2.84 Å) [1 more O at 2.97 to 3.01 Å]", "Cr5": "6 O (5 at 2.03 to 2.32 and 1 at 2.72 Å)", "P1, P2, P3 and P4": "4 O at 1.50 to 1.58 Å", "O1": "1 P at 1.52 Å, 1 Cr at 2.32 Å and 1 Ca at 2.46 Å", "O2": "1 P at 1.54 Å, 2 Cr at 2.34 and 2.84 Å and 1 Ca at 2.46 Å", "O3, O9 and O10": "1 P at 1.54 to 1.56 Å, 1 Cr at 2.01 to 2.03 Å (P–O–Cr 123 to 139°) and 1 Ca at 2.36 to 2.40 Å", "O4": "1 P at 1.54 Å, 3 Cr (1 at 2.37, 1 at 2.69 and 1 at 2.83 Å) and 1 Ca at 2.42 Å", "O5": "1 P at 1.56 Å, 2 Cr at 2.06 and 2.72 Å and 1 Ca at 2.46 Å", "O6": "1 P at 1.52 Å and 1 Cr at 2.03 Å (P–O–Cr 147°)", "O7 and O13": "1 P at 1.50 Å and 2 Ca (1 at 2.27 to 2.30 and 1 at 2.62 to 2.72 Å)", "O8, O12 and O14": "1 P at 1.57 to 1.58 Å, 2 Cr at 2.02 to 2.13 Å and 1 Ca at 2.63 to 2.76 Å", "O11": "1 P at 1.55 Å, 1 Cr at 2.00 Å (P–O–Cr 141°) and 2 Ca at 2.65 and 2.79 Å", "O15 and O16": "1 P at 1.54 to 1.55 Å and 2 Cr at 2.01 to 2.10 Å"}, "shortest_distances_of_other_pairs_Å": {"Cr–P": 2.94, "Cr–Cr": 2.99, "Ca–P": 3.11, "Ca–Cr": 3.3}, "lowest_mixture_of_other_formulas": [{"formula": "CaCr2O(PO4)2", "space_group": "Pnma", "share_of_atoms": 0.725, "formation_energy_eV_per_atom": -2.711, "structure_is_from": "the Materials Project"}, {"formula": "Ca9Cr(PO4)7", "space_group": "R3c", "share_of_atoms": 0.126, "formation_energy_eV_per_atom": -3.154}, {"formula": "Cr2O3", "space_group": "R-3c", "share_of_atoms": 0.119, "formation_energy_eV_per_atom": -2.375, "structure_is_from": "the Materials Project"}, {"formula": "P", "share_of_atoms": 0.031}], "energy_above_that_mixture_meV_per_atom": 41}, "measured": ["Measured on CaCr2P2O8 (C2/c): volume 12.50 Å³/atom (diffraction)."], "notes_on_the_results": {"notes": ["The crystal's relaxation began in space group C2/c with 52 atoms in the primitive cell, and didn't keep that symmetry.", "Through its 9 O, Ca1 shares a face with 1 Cr, edges with 3 Cr and 3 P, and corners with 4 Ca, 1 Cr and 3 P. Through its 7 O, Ca2 shares faces with 2 Cr, an edge with 1 P, and corners with 2 Ca, 3 Cr and 5 P. Through its 4 to 6 O, each Cr shares faces with 0 to 2 Ca, edges with 0 to 2 Ca, 0 to 2 Cr and 0 to 1 P, and corners with 0 to 2 Ca, 0 to 3 Cr (Cr–O–Cr 79 to 161°) and 4 to 6 P. Through its 4 O, P1 shares an edge with 1 Cr, and corners with 3 Ca and 5 Cr. Through its 4 O, P2 shares edges with 2 Ca and 1 Cr, and corners with 1 Ca and 4 Cr. Through their 4 O, P3 and P4 each share an edge with 1 Ca, and corners with 2 Ca and 5 Cr.", "Another structure of this formula, one from the Materials Project in space group C2/c, lies 4 meV per atom above the crystal, which counts as a tie, and has nearly the same volume.", "Occupations of the d shells' natural orbitals, out of 1 for each spin, with U = 1 eV on Cr: Cr2, majority 0.99 × 3, 0.94, 0.23 and minority 0.17, 0.06, 0.05, 0.04, 0.03; Cr1, majority 0.99 × 3, 0.93, 0.23 and minority 0.17, 0.06, 0.05, 0.04, 0.03; Cr5, majority 0.99, 0.98 × 2, 0.97, 0.19 and minority 0.14, 0.07, 0.05, 0.04, 0.03; Cr4, majority 0.99 × 2, 0.98, 0.94, 0.22 and minority 0.16, 0.08, 0.06, 0.05, 0.03. Other sites are left out.", "The electrons with a U may settle in several states, and this is the lowest that a search found in this cell. The orbitals with a U have less symmetry than the starting structure, and the atoms were free to follow."]}, "run_times": {"relaxation_and_ground_state": ["The learned potential PET-OMat, first guess at the structure, which DFT may not use (52 atoms): 15 s on 4 vCPUs (AMD EPYC).", "r²SCAN+U single point, 115 runs (spin-polarised): from 15 s (52 atoms, 24 k-points, light settings) to 5.2 min (104 atoms, 50 k-points) on 16 vCPUs, summing to 79 min.", "r²SCAN+U search for the lowest filling of the orbitals (52 atoms, 5 k-points, spin-polarised, light settings): 2.5 min on 4 vCPUs (AMD EPYC).", "r²SCAN+U search for the lowest filling of the orbitals, 2 runs (spin-polarised, light settings): 56 s (104 atoms, 4 k-points) and 67 s (52 atoms, 6 k-points) on 16 vCPUs (AMD EPYC).", "r²SCAN+U relaxation, 8 runs (spin-polarised): from 54 s (52 atoms, 16 k-points, 8 steps) to 4.5 min (104 atoms, 8 k-points, 15 steps) on 16 vCPUs, summing to 17 min.", "r²SCAN+U single point with band energies, 2 runs (104 atoms, 50 k-points, spin-polarised): 4.6 min (bands at 45 k-points) and 5.5 min (bands at 38 k-points) on 16 vCPUs (AMD EPYC).", "Together these used 29 vCPU-hours."]}}